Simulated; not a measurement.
{"material": "I4/m Nb₅Te₄(110) on Pm-3m YMg(110)", "family": "joints between two conductors", "design": {"substrate": "YMg", "film": "Nb5Te4", "fit": 1}, "method": "One abrupt interface between two stoichiometric slabs in vacuum, at 0 K, with the film strained to the substrate. Indices are on the axes of each space group's standard setting. Each crystal was relaxed beforehand in r²SCAN+rVV10 in VASP. The learned potential PET-MAD ranked its faces and endings, and with D3 chose the arrangement, and but for magnetic metals and some other magnets set the film's thinning and inner displacements and each slab's far face, which DFT holds as they are. r²SCAN+rVV10 in our DFT code (PAW, 480 eV, dipole correction) relaxed up to 6 Å on each side of the interface, and the same atoms of each slab alone, for up to three pairs of endings. The values are those of the pair with the highest work of separation less the cost of its two cuts, which is the potential's less what the bare slabs gain in DFT.", "check_against_measurements": {"summary": "The works were compared with published values for 30 pairs. The 6 pairs of solid elements, whose values rest on estimated surface energies, were 0.27 J/m² off (root mean square), but the 24 of a metal on a carbide, nitride or boride, mostly measured as liquid drops and then raised by 28% (the median by which the solid metals' calculated surface energies exceed their liquids' measured surface tensions), were 1.3 J/m² too high on average, and their differences hardly beat predicting none (1.15 against 1.26 J/m²). The work functions of 41 faces, nearly all of elements, were 0.31 eV off, and 0.11 eV too low on average. Works between other compounds, and the distance, are unchecked. About a fifth of the library was added after this comparison: most of its magnets, ordered alloys and semimetals, every crystal of over 24 atoms, and those with Pr, Nd or a noble gas.", "properties": {"work of separation": {"bar": "missed, with an error in a change of 1.18 J/m², against a bar of 0.45 and 1.44 for predicting no change", "least_change_taken_as_resolved": "1.45 J/m²"}, "contact potential": {"bar": "missed, with an error in a change of 0.41 eV, against a bar of 0.30 and 0.82 for predicting no change", "least_change_taken_as_resolved": "0.45 eV"}}}, "warnings": ["Nothing tests how far the two crystals would react in time, or whether this interface could be grown. Other faces, endings or oxygen contents can give very different values."], "substrate": {"formula": "YMg", "space_group": "Pm-3m", "lattice_lengths_A": [3.802, 3.802, 3.802], "face": "(110)", "cells_in_the_ending": 1, "outer_planes_before_relaxing": "YMg, YMg at 2.7 Å", "on_the_relaxed_bare_face": "each element's outermost atom lies at a depth of 0.0 Å for Mg and 0.2 Å for Y", "bare_work_function_eV": 3.72}, "film": {"formula": "Nb5Te4", "space_group": "I4/m", "lattice_lengths_A": [10.336, 10.336, 3.685], "face": "(110)", "cells_in_the_ending": 1, "outer_planes_before_relaxing": "NbTe, Te at 0.9 Å, Nb at 2.0 Å, Nb at 2.5 Å", "on_the_relaxed_bare_face": "each element's outermost atom lies at a depth of 0.0 Å for Te and 0.7 Å for Nb", "note": "The lattice lengths are the unstrained crystal's, and the bare levels the strained film's.", "bare_work_function_eV": 3.88}, "fit": "3 cells of Nb₅Te₄(110) on 4 of YMg(110), with [1-1-3] along [1-12], in 81.8 Å² and 94 atoms; the film is strained by +4.0% and −2.7% in the plane and −0.2% along its normal", "values": {"work_of_separation_J_per_m2": 1.48, "shortest_distance_across_A": 2.74, "contact_potential_eV": 0.16}, "standard_errors": {}, "definitions": {"work_of_separation_J_per_m2": "The energy to part the interface into two relaxed slabs, with the film still strained.", "shortest_distance_across_A": "The shortest distance between an atom of the substrate and one of the film.", "contact_potential_eV": "The film's work function less the substrate's, on the bare faces that join."}, "search": ["the learned potential PET-MAD, with D3's dispersion, relaxed 32 placings, and has a work of separation of 1.64 J/m² for this one", "YMg ends, before relaxing and in one cell of its face, in YMg, YMg at 2.7 Å", "Nb₅Te₄ ends, before relaxing and in one cell of its face, in NbTe, Te at 0.9 Å, Nb at 2.0 Å, Nb at 2.5 Å"], "other_endings": [], "bonding": "shortest distance across 2.74 Å (Te–Mg, the film's atom first); contacts within 1.17 times their covalent radii and 0.7 Å of both atoms' shortest: Te–Mg 4.9 per nm² at 2.74–3.01 Å, Te–Y 12.2 per nm² at 2.92–3.40 Å, Nb–Y 4.9 per nm² at 3.09–3.65 Å, Nb–Mg 2.4 per nm² at 3.47–3.48 Å", "structure": {"cell_A": [[7.605, 5.377, 0.0], [-7.605, 5.377, 0.0], [0.0, 0.0, 38.4]], "symbols": "Y Mg Y Mg Y Mg Y Mg Y Mg Y Mg Y Mg Y Mg Y Mg Y Mg Y Mg Y Mg Y Mg Y Mg Y Mg Y Mg Y Mg Y Mg Y Mg Y Mg Te Nb Te Nb Nb Nb Te Nb Te Te Nb Te Nb Nb Nb Te Nb Te Te Nb Te Nb Nb Nb Te Nb Te Te Nb Te Nb Nb Nb Te Nb Te Te Nb Te Nb Nb Nb Te Nb Te Te Nb Te Nb Nb Nb Te Nb Te", "substrate_atoms": 40, "positions_from_the_learned_potential_A": [[-3.8, 5.37, 6.76], [-1.9, 8.06, 6.6], [3.8, 2.69, 9.27], [-1.9, 5.38, 9.36], [-3.8, 5.38, 11.99], [-1.9, 8.07, 11.99], [3.75, 2.69, 14.65], [-1.91, 5.38, 14.71], [-3.75, 5.01, 17.37], [-2.12, 8.08, 17.18], [-0.0, 10.74, 6.76], [1.9, 2.68, 6.6], [-0.0, 2.69, 9.27], [-5.7, 5.38, 9.36], [-0.0, 0.0, 11.99], [1.9, 2.69, 11.99], [0.05, 2.69, 14.55], [-5.69, 5.36, 14.71], [0.01, 10.49, 17.37], [1.83, 2.7, 17.4], [-0.0, 5.37, 6.76], [1.9, 8.06, 6.6], [-0.0, 8.06, 9.27], [1.9, 5.38, 9.36], [-0.0, 5.38, 11.99], [1.9, 8.07, 11.99], [-0.03, 8.07, 14.6], [1.91, 5.41, 14.71], [0.01, 5.67, 17.37], [1.78, 8.08, 17.27], [3.8, 5.37, 6.76], [-1.9, 2.68, 6.6], [3.8, 8.06, 9.27], [5.7, 5.38, 9.36], [3.8, 5.38, 11.99], [-1.9, 2.69, 11.99], [-3.8, 2.69, 14.65], [5.7, 5.38, 14.71], [3.86, 5.78, 17.37], [-1.31, 2.7, 17.2], [0.69, 4.53, 31.8], [6.18, 4.53, 31.1], [-3.6, 8.11, 31.15], [1.58, 2.74, 29.74], [-0.73, 4.53, 29.15], [4.44, 4.53, 28.9], [1.85, 4.53, 27.58], [-0.31, 2.75, 27.03], [-2.51, 8.11, 26.76], [0.88, 2.71, 24.53], [-1.32, 8.08, 24.26], [4.12, 4.5, 23.74], [1.54, 4.52, 22.45], [-0.86, 6.26, 22.11], [-3.17, 8.08, 21.62], [1.93, 2.7, 20.32], [-0.39, 4.26, 20.01], [5.25, 4.47, 19.56], [0.69, 0.95, 31.8], [-1.43, 6.32, 31.1], [-3.6, 4.53, 31.15], [-6.03, 4.53, 29.74], [-0.73, 0.95, 29.15], [-3.16, 6.32, 28.9], [-5.75, 6.32, 27.58], [-0.31, 9.92, 27.03], [-2.51, 4.52, 26.76], [0.88, 9.88, 24.53], [-1.32, 4.49, 24.26], [-3.48, 6.28, 23.74], [-6.07, 6.27, 22.45], [-0.92, 2.7, 22.14], [-3.32, 4.52, 21.56], [-5.81, 4.61, 20.04], [-0.39, 1.14, 20.02], [-2.34, 6.31, 19.56], [0.69, 8.12, 31.8], [-1.43, 2.74, 31.1], [4.0, 6.32, 31.15], [1.58, 6.32, 29.74], [-0.73, 8.12, 29.15], [-3.16, 2.74, 28.9], [1.85, 8.12, 27.58], [-0.31, 6.33, 27.03], [5.1, 6.32, 26.76], [0.88, 6.29, 24.53], [6.28, 6.28, 24.26], [-3.5, 2.7, 23.69], [1.5, 8.08, 22.33], [-0.86, 9.9, 22.11], [4.28, 6.26, 21.56], [1.79, 6.18, 20.04], [-0.25, 8.08, 19.99], [-2.75, 2.7, 19.52]], "relaxed_positions_A": [[-3.8, 5.37, 6.76], [-1.9, 8.06, 6.6], [3.8, 2.69, 9.27], [-1.9, 5.38, 9.36], [-3.8, 5.38, 11.99], [-1.9, 8.07, 11.99], [3.77, 2.69, 14.63], [-1.88, 5.4, 14.69], [-3.75, 5.07, 17.35], [-2.07, 8.08, 17.15], [-0.0, 10.74, 6.76], [1.9, 2.68, 6.6], [-0.0, 2.69, 9.27], [-5.7, 5.38, 9.36], [0.0, 0.0, 11.99], [1.9, 2.69, 11.99], [0.04, 2.69, 14.51], [-5.7, 5.37, 14.69], [0.03, 10.5, 17.37], [1.85, 2.7, 17.34], [-0.0, 5.37, 6.76], [1.9, 8.06, 6.6], [-0.0, 8.06, 9.27], [1.9, 5.38, 9.36], [0.0, 5.38, 11.99], [1.9, 8.07, 11.99], [0.0, 8.07, 14.59], [1.91, 5.4, 14.69], [0.03, 5.65, 17.37], [1.8, 8.08, 17.27], [3.8, 5.37, 6.76], [-1.9, 2.68, 6.6], [3.8, 8.06, 9.27], [5.7, 5.38, 9.36], [3.8, 5.38, 11.99], [-1.9, 2.69, 11.99], [-3.79, 2.69, 14.61], [5.72, 5.37, 14.69], [3.85, 5.7, 17.35], [-1.35, 2.7, 17.17], [0.57, 4.53, 31.84], [6.06, 4.53, 31.14], [-3.72, 8.11, 31.2], [1.46, 2.74, 29.78], [-0.85, 4.53, 29.2], [4.32, 4.53, 28.95], [1.73, 4.53, 27.62], [-0.43, 2.74, 27.07], [-2.63, 8.11, 26.81], [0.76, 2.7, 24.57], [-1.44, 8.07, 24.3], [3.99, 4.5, 23.73], [1.39, 4.5, 22.41], [-0.97, 6.24, 22.16], [-3.15, 8.08, 21.63], [2.02, 2.7, 20.28], [-0.34, 4.23, 20.09], [5.31, 4.48, 19.56], [0.57, 0.94, 31.84], [-1.55, 6.32, 31.14], [-3.72, 4.52, 31.2], [-6.15, 4.53, 29.78], [-0.85, 0.95, 29.2], [-3.28, 6.32, 28.95], [-5.87, 6.32, 27.62], [-0.43, 9.91, 27.07], [-2.63, 4.52, 26.81], [0.76, 9.87, 24.57], [-1.44, 4.49, 24.3], [-3.62, 6.28, 23.73], [-6.22, 6.27, 22.41], [-1.06, 2.7, 22.2], [-3.35, 4.5, 21.57], [-5.78, 4.61, 19.98], [-0.34, 1.17, 20.1], [-2.29, 6.29, 19.56], [0.57, 8.11, 31.84], [-1.55, 2.74, 31.14], [3.88, 6.32, 31.2], [1.46, 6.32, 29.78], [-0.85, 8.12, 29.2], [-3.28, 2.73, 28.95], [1.73, 8.11, 27.62], [-0.43, 6.33, 27.07], [4.98, 6.31, 26.81], [0.76, 6.29, 24.57], [6.16, 6.28, 24.3], [-3.65, 2.7, 23.71], [1.39, 8.08, 22.3], [-0.97, 9.91, 22.16], [4.25, 6.28, 21.57], [1.82, 6.17, 19.98], [-0.24, 8.08, 20.09], [-2.7, 2.7, 19.55]], "largest_force_eV_per_A": 0.054}, "run_times": ["structure search with the learned potential PET-MAD and D3 (94 atoms): 139 s on 16 vCPUs (AMD EPYC).", "r²SCAN+rVV10 relaxation of a slab in our DFT code, 3 runs (40 to 94 atoms): 22 to 244 s each on 16 vCPUs (AMD EPYC, Intel Xeon).", "r²SCAN+rVV10 single point of a slab in our DFT code, 3 runs (40 to 94 atoms): 29 to 201 s each on 16 vCPUs (AMD EPYC, Intel Xeon)."]}